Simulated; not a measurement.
{"case": "Pt in place of Sc at the interface of Sc₃Si₅(11-20) on Si(001)", "method": "The results below are calculated by density functional theory, and not measured. Each follows the name of its functional. The learned potential PET-MAD relaxed 203 starting structures. From its lowest and undistorted sites, r²SCAN in our DFT code (PAW, 500 eV, Gaussian smearing of 0.1 eV) relaxed 28 to 0.02 eV/Å on a shifted 3×2 k-mesh, and gave the listed sites' values on 6×4. The slab has a dipole correction. Its two ends are held, at the distance that PET-MAD's relaxation or else the clean cell gave, unless r²SCAN's stress across it was over 0.3 GPa and so reset that. HSE06, also in our DFT code, ran on the whole cell at r²SCAN's structures. Its value is its difference from r²SCAN on 3×2, added to r²SCAN's. Taking that on 2×1 instead moves the energies and shifts that are given by up to 0.07 eV. For 2 of HSE06's sites our DFT code warned that a state with a gap or unpaired electrons might lie lower, which wasn't pursued. Band edges are the bulk crystal's in the same functional, placed in the cell by the potential at its atoms. For the lower density, only each region's lowest site, and any undistorted rival of a distorted one, were relaxed again by r²SCAN in a wider cell, with spin where they had it and values on 3×3. The meshes leave a change of under about 0.03 eV between the densities unresolved. A site has spin only where a moment is given. Nothing has spin–orbit coupling.", "check_against_measurements": "This method failed its check against measurements: r²SCAN missed 14 segregation and partition energies at silicides and germanides by 0.46 eV (root mean square), against 0.28 eV for guessing zero, though nearly all of those rest on one study each and about half weren't at equilibrium. Its shifts at the lowest site missed 22 measured changes in the effective barrier, mostly at unknown densities of dopant, by 0.26 eV, against 0.29 eV for guessing no change, and had the right sign for only 11 of the 15 that were 0.1 eV or more. No measurement tested the segregation energy from the semiconductor's interior, which site is lowest, the barriers themselves, or any value in HSE06 or at the lower density.", "numerical_checks": "In 24 cases at contacts, r²SCAN single points in VASP came within 0.08 eV of our DFT code's for one segregation energy each and any shift, and a finer k-mesh moved those by up to 0.04 eV. A longer search found no lower site for that energy but for a form of Se in Si that only a dense sheet can take. A slab thinner by a fifth moved four dopants' energies at one contact by up to 0.07 eV from the semiconductor's interior and 0.13 eV from the metal's.", "limits": "This is one ordered interface at 0 K, with one dopant atom in each cell. It has no steps, dislocations, vacancies, clusters or second phases, which can dominate a real sample, and nothing tests whether so much of the dopant would dissolve.", "interface": "Calculated figures here are r²SCAN's, unless another method is named. Sc₃Si₅ (AlB₂ type with ordered vacancies, space group P-62m, with a = 6.30 and c = 3.89 Å before straining) is laid with its (11-20) face on Si(001), and its [0 0 0 1] direction along the semiconductor's [1 −1 0]. The semiconductor has r²SCAN's own lattice, and the contact is strained to fit it, by −0.9% along that direction and +5.8% across it. That leaves it under a mean tension of 2.7 GPa, which a relaxed film lacks. That stress lowers a dopant's energy inside the contact by about 0.08 eV for each 5 Å³ that it adds, and does the opposite for one that shrinks the crystal. This orientation was picked because it fits a small cell, and needn't be the one in which a real film grows. The Si ends in a plane of 6 Si, with 1 bond between those atoms. The next plane has 4 Si, and the one over it 6 Sc. The bonds from the semiconductor to the contact, up to 1.2 times the sum of the covalent radii, are 12 Si–Sc of 2.97 to 3.13 Å and 8 Si–Si of 2.37 to 2.38 Å. The slab has 29 Å of the semiconductor under 17 Å of the contact. The contact's far face is held on the strained crystal's sites, and is bare. Hydrogen closes every bond of the semiconductor's far face. The learned potential PET-MAD searched over where each crystal ends and how the two lie, with single atoms of Sc and Si added or removed, and r²SCAN relaxed 10 of its lowest structures. The lowest of those was taken. Short anneals with that potential then found no lower arrangement of the same atoms. The search may have missed a lower structure, and kept only abrupt ones, so any mixing or further reaction of the two crystals is left out. The structure wasn't compared with a measured one.", "definitions": "The segregation energy is that of the cell with Pt on the lowest site found at the interface, less that with it on the lowest found in one side's interior, both in place of Sc. It is negative where the dopant prefers the interface, which reaches from about 2.7 Å under the boundary to 4.2 Å over it. The boundary is the height at which Si, below, meets Sc₃Si₅. The energies in sites count from that lowest site at the interface. Every cell is neutral and has one dopant, so in an interior too the dopants form a sheet. Its carriers can pass to the other side, 1 to 2 nm away, so that reference isn't a bulk crystal's at a set Fermi level. The shift is the doped cell's barrier for electrons less the clean cell's, from the electrostatic potential at the deep atoms of each side, so that it includes any band bending in the first 1 to 2 nm. The barrier for holes changes by as much the other way. A barrier lies between the Fermi level and a band edge of bulk Si, and is negative where the Fermi level is in that band. Pt was also tried in place of Si or as an interstitial, with DFT only where the potential put that near the lowest. Sites that replace different atoms are compared at the chemical potentials that the crystals Si and Sc₃Si₅ set.", "warnings": ["Some of these results are doubtful; see the notes after them."], "dopant_density_in_1e14_per_cm2": 1.12, "segregation_energy_eV": {"from the interior of Sc₃Si₅": {"r2SCAN": -0.91, "HSE06": -1.01}}, "electron_barrier_shift_eV": {"r2SCAN": 0.07, "HSE06": 0.12}, "lowest_site_at_the_interface": {"relaxed_in": "r2SCAN", "place": "the interface", "sort": "in place of Sc", "height_over_the_boundary_A": 3.7, "neighbours": "6 Si at 2.46 to 2.55 Å and 2 Sc at 2.69 to 2.70 Å", "replaces_atom": 151, "moved_off_that_site_A": 2.2}, "barriers_eV": {"r2SCAN": {"clean": {"for electrons": 0.06, "for holes": 0.71}, "doped": {"for electrons": 0.13, "for holes": 0.64}}, "HSE06": {"clean": {"for electrons": 0.14, "for holes": 1.01}, "doped": {"for electrons": 0.26, "for holes": 0.89}}}, "at_a_lower_density_in_r2SCAN": {"dopant_density_in_1e14_per_cm2": 0.56, "segregation_energy_eV": {"from the interior of Sc₃Si₅": -0.92}, "electron_barrier_shift_eV": 0.03, "neighbours_at_the_interface": "6 Si at 2.46 to 2.56 Å and 2 Sc at 2.70 Å"}, "over_all_sorts_of_site_in_r2SCAN": {"lowest_sort": {"at the interface": "in place of Si", "inside Si": "in place of Si", "inside Sc₃Si₅": "in place of Si"}, "segregation_energy_eV": {"from the interior of Si": -2.39, "from the interior of Sc₃Si₅": -0.03}, "electron_barrier_shift_eV": 0.05}, "sites": [{"relaxed_in": "r2SCAN", "place": "the interior of Si", "sort": "in place of Si", "height_over_the_boundary_A": -14.2, "neighbours": "4 Si at 2.33 to 2.36 Å", "replaces_atom": 119, "counts_as_the_interface": false, "energy_eV": {"r2SCAN": 1.65}, "raises_the_upper_ends_levels_against_the_lowers_by_eV": {"r2SCAN": -0.33}}, {"relaxed_in": "r2SCAN", "place": "the first atomic layer of Sc₃Si₅", "sort": "in place of Si", "height_over_the_boundary_A": 1.1, "neighbours": "4 Si at 2.38 to 2.61 Å and 4 Sc at 2.82 to 3.01 Å", "replaces_atom": 137, "moved_off_that_site_A": 0.4, "counts_as_the_interface": true, "energy_eV": {"r2SCAN": -0.72}, "electron_barrier_shift_eV": {"r2SCAN": 0.08}}, {"relaxed_in": "r2SCAN", "place": "the first atomic layer of Sc₃Si₅", "sort": "in place of Si", "height_over_the_boundary_A": 1.2, "neighbours": "4 Si at 2.38 to 2.58 Å and 4 Sc at 2.83 to 3.02 Å", "replaces_atom": 141, "moved_off_that_site_A": 0.5, "counts_as_the_interface": true, "energy_eV": {"r2SCAN": -0.74, "HSE06": -0.6}, "electron_barrier_shift_eV": {"r2SCAN": 0.05, "HSE06": 0.07}}, {"relaxed_in": "r2SCAN", "place": "the interface", "sort": "in place of Sc", "height_over_the_boundary_A": 1.4, "neighbours": "3 Si at 2.31 to 2.33 Å and 2 Sc at 2.58 to 3.30 Å", "replaces_atom": 150, "moved_off_that_site_A": 1.4, "counts_as_the_interface": true, "energy_eV": {"r2SCAN": 0.82}, "electron_barrier_shift_eV": {"r2SCAN": 0.08}}, {"relaxed_in": "r2SCAN", "place": "the second atomic layer of Sc₃Si₅", "sort": "in place of Sc", "height_over_the_boundary_A": 1.9, "neighbours": "5 Si at 2.33 to 2.71 Å and 2 Sc at 2.96 to 2.97 Å", "replaces_atom": 149, "moved_off_that_site_A": 0.9, "counts_as_the_interface": true, "energy_eV": {"r2SCAN": 0.9}, "electron_barrier_shift_eV": {"r2SCAN": 0.03}}, {"relaxed_in": "r2SCAN", "place": "the interface", "sort": "in place of Sc", "height_over_the_boundary_A": 3.7, "neighbours": "6 Si at 2.46 to 2.55 Å and 2 Sc at 2.69 to 2.70 Å", "replaces_atom": 151, "moved_off_that_site_A": 2.2, "counts_as_the_interface": true, "energy_eV": {"r2SCAN": 0.0, "HSE06": 0.0}, "electron_barrier_shift_eV": {"r2SCAN": 0.07, "HSE06": 0.12}}, {"relaxed_in": "r2SCAN", "place": "the interior of Sc₃Si₅", "sort": "in place of Sc", "height_over_the_boundary_A": 7.4, "neighbours": "5 Si at 2.39 to 3.33 Å and 3 Sc at 2.84 to 3.49 Å", "replaces_atom": 181, "moved_off_that_site_A": 1.5, "counts_as_the_interface": false, "energy_eV": {"r2SCAN": 0.91, "HSE06": 1.01}}, {"relaxed_in": "r2SCAN", "place": "the interior of Sc₃Si₅", "sort": "in place of Si", "height_over_the_boundary_A": 8.5, "neighbours": "4 Si at 2.39 to 2.58 Å and 6 Sc at 2.99 to 3.09 Å", "replaces_atom": 186, "counts_as_the_interface": false, "energy_eV": {"r2SCAN": -0.71}}, {"relaxed_in": "r2SCAN", "place": "the interior of Sc₃Si₅", "sort": "in place of Sc", "height_over_the_boundary_A": 9.9, "neighbours": "6 Si at 2.51 to 2.57 Å and 2 Sc at 2.72 Å", "replaces_atom": 183, "moved_off_that_site_A": 2.2, "counts_as_the_interface": false, "energy_eV": {"r2SCAN": 1.03}}, {"relaxed_in": "r2SCAN", "place": "the interior of Sc₃Si₅", "sort": "in place of Si", "height_over_the_boundary_A": 10.0, "neighbours": "3 Si at 2.31 to 2.39 Å and 6 Sc at 2.84 to 2.96 Å", "replaces_atom": 215, "largest_move_of_another_atom_A": 0.9, "counts_as_the_interface": false, "energy_eV": {"r2SCAN": -0.55}}], "change_in_an_electrons_potential_energy": {"about": "In r²SCAN, with the dopant on that lowest site: the median over the other atoms in slices of 4 Å, against the deep atoms of Si.", "height_over_the_boundary_A": [-29, -27, -22, -18, -14, -10, -6, -2, 2, 6, 10, 14, 17], "eV": [0.0, 0.0, 0.0, 0.0, 0.0, 0.0, 0.0, 0.0, -0.06, -0.06, -0.07, -0.07, -0.07]}, "structures": {"about": "Cartesian positions in Å, both relaxed in r²SCAN. The doped one has the lowest site at the interface, and began from PET-MAD's relaxed structure. Atoms count from 1.", "cell": [[7.6993, 0.0, 0.0], [0.0, 11.5489, 0.0], [0.0, 0.0, 61.4403]], "boundary_z": 37.01, "held_atoms": [1, 2, 9, 10, 17, 18, 25, 26, 33, 34, 41, 42, 49, 50, 51, 52, 53, 54, 55, 56, 57, 58, 59, 60, 203, 204, 205, 206, 207, 208, 231, 232, 233, 234, 235, 236], "clean": ["Si 1.612 9.623 7.817", "Si 1.960 11.547 9.103", "Si 3.880 7.698 10.462", "Si 3.843 9.622 11.823", "Si 5.769 5.773 13.184", "Si 5.771 7.698 14.546", "Si 7.696 3.849 15.907", "Si 7.696 5.773 17.268", "Si 1.611 1.923 7.817", "Si 1.960 3.848 9.103", "Si 3.880 11.547 10.463", "Si 3.843 1.923 11.823", "Si 5.768 9.623 13.184", "Si 5.771 11.548 14.545", "Si 7.696 7.698 15.907", "Si 7.696 9.623 17.268", "Si 1.612 5.772 7.815", "Si 1.960 7.697 9.101", "Si 3.880 3.848 10.462", "Si 3.844 5.773 11.822", "Si 5.768 1.924 13.184", "Si 5.771 3.849 14.545", "Si 7.696 11.548 15.907", "Si 7.696 1.924 17.268", "Si 5.461 9.623 7.817", "Si 5.809 11.547 9.104", "Si 0.031 7.698 10.462", "Si 7.694 9.623 11.823", "Si 1.919 5.773 13.184", "Si 1.922 7.698 14.546", "Si 3.846 3.849 15.907", "Si 3.847 5.773 17.270", "Si 5.461 1.923 7.818", "Si 5.810 3.848 9.103", "Si 0.031 11.548 10.463", "Si 7.693 1.924 11.823", "Si 1.919 9.623 13.184", "Si 1.922 11.548 14.546", "Si 3.846 7.698 15.908", "Si 3.847 9.623 17.269", "Si 5.461 5.773 7.819", "Si 5.810 7.699 9.102", "Si 0.031 3.848 10.463", "Si 7.693 5.774 11.823", "Si 1.919 1.924 13.184", "Si 1.922 3.849 14.545", "Si 3.846 11.548 15.908", "Si 3.847 1.924 17.270", "H 0.139 9.620 7.616", "H 2.179 9.625 6.444", "H 0.138 1.923 7.613", "H 2.178 1.923 6.444", "H 0.140 5.771 7.607", "H 2.183 5.771 6.444", "H 6.030 9.625 6.444", "H 3.989 9.624 7.611", "H 3.988 1.925 7.616", "H 6.027 1.922 6.444", "H 6.025 5.771 6.445", "H 3.988 5.775 7.619", "Si 1.921 1.924 18.631", "Si 1.921 3.849 19.993", "Si 3.847 11.548 21.353", "Si 3.847 1.924 22.714", "Si 5.771 9.623 24.077", "Si 5.768 11.547 25.440", "Si 7.697 7.697 26.792", "Si 7.697 9.624 28.146", "Si 1.915 5.775 29.522", "Si 1.898 7.696 30.891", "Si 3.847 3.857 32.232", "Si 1.921 5.773 18.631", "Si 1.922 7.698 19.992", "Si 3.847 3.849 21.352", "Si 3.847 5.773 22.714", "Si 5.769 1.923 24.079", "Si 5.769 3.849 25.440", "Si 7.697 0.002 26.793", "Si 7.697 1.924 28.158", "Si 1.897 9.624 29.532", "Si 1.901 0.002 30.892", "Si 3.847 7.711 32.206", "Si 1.921 9.623 18.631", "Si 1.921 11.548 19.992", "Si 3.847 7.698 21.353", "Si 3.847 9.624 22.714", "Si 5.769 5.774 24.079", "Si 5.767 7.700 25.440", "Si 7.697 3.848 26.797", "Si 7.697 5.775 28.154", "Si 1.920 1.922 29.522", "Si 1.921 3.849 30.879", "Si 3.847 11.531 32.213", "Si 5.772 1.924 18.631", "Si 5.773 3.849 19.993", "Si 7.697 11.548 21.355", "Si 7.697 1.923 22.720", "Si 1.924 9.623 24.077", "Si 1.926 11.547 25.440", "Si 3.847 7.705 26.812", "Si 3.847 9.624 28.191", "Si 5.779 5.775 29.522", "Si 5.795 7.696 30.891", "Si 7.696 3.840 32.241", "Si 5.772 5.773 18.631", "Si 5.772 7.698 19.992", "Si 7.697 3.849 21.358", "Si 7.697 5.775 22.720", "Si 1.926 1.923 24.079", "Si 1.925 3.849 25.440", "Si 3.847 11.541 26.810", "Si 3.847 1.920 28.165", "Si 5.797 9.624 29.532", "Si 5.793 0.002 30.892", "Si 7.696 7.661 32.301", "Si 5.772 9.623 18.631", "Si 5.772 11.548 19.992", "Si 7.697 7.698 21.355", "Si 7.697 9.623 22.717", "Si 1.925 5.774 24.079", "Si 1.927 7.700 25.440", "Si 3.847 3.849 26.807", "Si 3.847 5.777 28.168", "Si 5.774 1.922 29.522", "Si 5.773 3.849 30.879", "Si 7.696 0.042 32.299", "Si 3.846 5.809 33.565", "Si 5.703 2.028 34.978", "Si 5.066 3.852 36.390", "Si 7.696 0.201 37.576", "Si 3.847 9.616 33.587", "Si 5.723 5.667 34.976", "Si 5.811 7.656 36.257", "Si 3.846 1.902 33.548", "Si 5.766 9.623 34.952", "Si 5.719 0.039 36.260", "Si 7.696 7.516 37.722", "Si 7.696 5.704 33.667", "Si 1.990 2.028 34.978", "Si 2.627 3.852 36.390", "Si 3.846 0.170 37.734", "Si 7.696 9.631 33.609", "Si 1.970 5.667 34.976", "Si 1.881 7.657 36.257", "Si 7.696 1.983 33.689", "Si 1.927 9.623 34.952", "Si 1.974 0.039 36.260", "Si 3.846 7.515 37.580", "Sc 5.730 5.645 38.665", "Sc 5.792 2.062 38.659", "Sc 5.774 9.625 38.505", "Si 7.696 8.463 40.031", "Si 7.696 11.102 39.849", "Si 7.696 3.878 39.493", "Si 7.696 1.880 40.725", "Si 7.696 5.928 40.666", "Sc 5.781 0.092 41.779", "Sc 5.760 7.609 41.782", "Sc 5.772 3.851 41.670", "Si 7.696 2.369 43.061", "Si 7.696 5.395 43.002", "Si 7.696 9.623 42.428", "Si 7.696 7.673 43.831", "Si 7.696 0.046 43.830", "Sc 1.963 5.645 38.665", "Sc 1.901 2.062 38.659", "Sc 1.918 9.625 38.506", "Si 3.846 8.142 39.850", "Si 3.846 10.765 40.042", "Si 3.846 3.824 39.543", "Si 3.846 1.756 40.666", "Si 3.846 5.828 40.740", "Sc 1.912 0.092 41.779", "Sc 1.932 7.609 41.782", "Sc 1.921 3.851 41.670", "Si 3.846 2.286 42.998", "Si 3.846 5.348 43.068", "Si 3.846 9.626 42.438", "Si 3.846 7.661 43.840", "Si 3.846 0.022 43.839", "Sc 5.782 5.914 44.964", "Sc 5.764 1.788 44.961", "Sc 5.775 9.625 44.739", "Si 7.696 8.082 46.165", "Si 7.696 11.174 46.166", "Si 7.696 3.846 45.509", "Si 7.696 1.919 46.977", "Si 7.696 5.784 46.978", "Sc 5.770 0.152 48.126", "Sc 5.772 7.549 48.126", "Sc 5.769 3.851 47.872", "Si 7.696 2.297 49.312", "Si 7.696 5.402 49.315", "Si 7.696 9.626 48.685", "Si 7.696 7.701 50.164", "Si 7.696 -0.001 50.164", "Sc 5.771 5.949 51.251", "Sc 5.772 1.751 51.251", "Sc 5.772 9.624 51.050", "Si 7.696 8.220 52.550", "Si 7.696 11.029 52.549", "Si 7.696 3.850 51.865", "Si 7.696 1.890 53.252", "Si 7.696 5.809 53.252", "Sc 5.771 0.134 54.376", "Sc 5.771 7.565 54.376", "Sc 5.771 3.849 54.126", "Si 7.696 9.624 54.940", "Sc 1.911 5.914 44.963", "Sc 1.928 1.788 44.961", "Sc 1.917 9.625 44.739", "Si 3.846 8.094 46.174", "Si 3.846 11.153 46.172", "Si 3.846 3.856 45.514", "Si 3.846 1.911 46.975", "Si 3.846 5.789 46.975", "Sc 1.922 0.152 48.126", "Sc 1.920 7.549 48.126", "Sc 1.924 3.851 47.872", "Si 3.846 2.293 49.312", "Si 3.847 5.407 49.311", "Si 3.846 9.624 48.685", "Si 3.846 7.702 50.164", "Si 3.846 -0.002 50.165", "Sc 1.922 5.949 51.251", "Sc 1.921 1.751 51.251", "Sc 1.921 9.624 51.050", "Si 3.847 8.220 52.549", "Si 3.847 11.027 52.550", "Si 3.847 3.849 51.864", "Si 3.846 1.890 53.252", "Si 3.846 5.809 53.252", "Sc 1.922 0.134 54.376", "Sc 1.922 7.565 54.376", "Sc 1.922 3.849 54.126", "Si 3.846 9.624 54.940"], "doped": ["Si 1.612 9.623 7.846", "Si 1.960 11.547 9.132", "Si 3.880 7.698 10.491", "Si 3.844 9.622 11.853", "Si 5.769 5.773 13.214", "Si 5.772 7.698 14.577", "Si 7.697 3.848 15.938", "Si 7.697 5.773 17.301", "Si 1.611 1.923 7.846", "Si 1.960 3.848 9.132", "Si 3.880 11.547 10.493", "Si 3.844 1.923 11.853", "Si 5.769 9.622 13.214", "Si 5.772 11.547 14.577", "Si 7.697 7.698 15.939", "Si 7.697 9.623 17.301", "Si 1.612 5.772 7.844", "Si 1.960 7.697 9.130", "Si 3.881 3.848 10.492", "Si 3.844 5.773 11.853", "Si 5.769 1.923 13.215", "Si 5.772 3.848 14.576", "Si 7.697 11.547 15.939", "Si 7.697 1.924 17.300", "Si 5.461 9.623 7.846", "Si 5.809 11.547 9.133", "Si 0.031 7.698 10.491", "Si 7.694 9.623 11.853", "Si 1.920 5.773 13.214", "Si 1.922 7.698 14.577", "Si 3.847 3.848 15.939", "Si 3.847 5.773 17.302", "Si 5.461 1.923 7.847", "Si 5.810 3.848 9.132", "Si 0.031 11.547 10.493", "Si 7.694 1.923 11.853", "Si 1.920 9.623 13.215", "Si 1.922 11.547 14.577", "Si 3.847 7.698 15.939", "Si 3.847 9.623 17.302", "Si 5.461 5.773 7.848", "Si 5.810 7.699 9.131", "Si 0.031 3.848 10.493", "Si 7.694 5.774 11.853", "Si 1.919 1.923 13.215", "Si 1.922 3.849 14.576", "Si 3.847 11.548 15.939", "Si 3.847 1.924 17.301", "H 0.139 9.620 7.645", "H 2.179 9.625 6.473", "H 0.138 1.923 7.642", "H 2.178 1.923 6.473", "H 0.140 5.771 7.636", "H 2.183 5.771 6.473", "H 6.030 9.625 6.473", "H 3.989 9.624 7.640", "H 3.988 1.925 7.645", "H 6.027 1.922 6.473", "H 6.025 5.771 6.474", "H 3.988 5.775 7.648", "Si 1.922 1.924 18.663", "Si 1.922 3.848 20.026", "Si 3.848 11.548 21.387", "Si 3.848 1.925 22.748", "Si 5.772 9.623 24.111", "Si 5.769 11.547 25.474", "Si 7.698 7.696 26.827", "Si 7.699 9.623 28.179", "Si 1.920 5.776 29.558", "Si 1.904 7.699 30.926", "Si 3.848 3.849 32.268", "Si 1.922 5.773 18.663", "Si 1.922 7.698 20.026", "Si 3.848 3.848 21.386", "Si 3.848 5.772 22.748", "Si 5.770 1.924 24.113", "Si 5.771 3.849 25.476", "Si 7.698 0.001 26.827", "Si 7.697 1.921 28.194", "Si 1.901 9.623 29.563", "Si 1.904 -0.002 30.926", "Si 3.846 7.722 32.249", "Si 1.922 9.623 18.664", "Si 1.922 11.548 20.025", "Si 3.848 7.698 21.387", "Si 3.848 9.623 22.748", "Si 5.770 5.773 24.113", "Si 5.769 7.699 25.474", "Si 7.697 3.849 26.835", "Si 7.697 5.776 28.194", "Si 1.920 1.921 29.558", "Si 1.924 3.849 30.912", "Si 3.846 11.524 32.248", "Si 5.773 1.924 18.663", "Si 5.774 3.848 20.026", "Si 7.698 11.548 21.389", "Si 7.698 1.923 22.754", "Si 1.925 9.623 24.111", "Si 1.928 11.547 25.474", "Si 3.849 7.704 26.844", "Si 3.850 9.623 28.222", "Si 5.777 5.779 29.562", "Si 5.796 7.703 30.931", "Si 7.698 3.849 32.271", "Si 5.773 5.773 18.663", "Si 5.773 7.698 20.026", "Si 7.698 3.848 21.391", "Si 7.698 5.774 22.754", "Si 1.927 1.924 24.114", "Si 1.926 3.848 25.478", "Si 3.849 11.541 26.844", "Si 3.849 1.918 28.203", "Si 5.799 9.623 29.564", "Si 5.796 -0.006 30.931", "Si 7.703 7.667 32.336", "Si 5.773 9.623 18.664", "Si 5.773 11.548 20.026", "Si 7.698 7.697 21.389", "Si 7.698 9.623 22.750", "Si 1.927 5.773 24.114", "Si 1.928 7.699 25.474", "Si 3.850 3.848 26.844", "Si 3.849 5.779 28.203", "Si 5.777 1.918 29.562", "Si 5.773 3.849 30.912", "Si 7.704 0.030 32.336", "Si 3.860 5.806 33.586", "Si 5.724 1.987 35.011", "Si 5.085 3.848 36.371", "Si 7.688 0.230 37.671", "Si 3.848 9.623 33.645", "Si 5.724 5.710 35.012", "Si 5.765 7.680 36.317", "Si 3.860 1.891 33.586", "Si 5.769 9.623 35.004", "Si 5.765 0.017 36.318", "Si 7.688 7.469 37.670", "Si 7.693 5.713 33.700", "Si 1.979 2.020 34.987", "Si 2.658 3.848 36.355", "Si 3.853 0.215 37.679", "Si 7.699 9.623 33.665", "Si 1.980 5.677 34.987", "Si 1.926 7.631 36.320", "Si 7.693 1.984 33.700", "Si 1.928 9.623 35.024", "Si 1.926 0.066 36.320", "Si 3.854 7.484 37.680", "Sc 5.757 5.597 38.627", "Sc 5.758 2.101 38.628", "Pt 5.772 9.622 40.672", "Si 7.678 8.275 39.899", "Si 7.678 10.970 39.899", "Si 7.692 3.849 39.466", "Si 7.724 1.836 40.667", "Si 7.724 5.861 40.667", "Sc 5.768 0.465 41.917", "Sc 5.768 7.233 41.917", "Sc 5.768 3.849 41.642", "Si 7.713 2.358 43.017", "Si 7.712 5.339 43.018", "Si 7.677 9.624 42.364", "Si 7.686 7.674 43.820", "Si 7.686 0.023 43.820", "Sc 1.925 5.550 38.563", "Sc 1.925 2.149 38.563", "Sc 1.917 9.623 38.477", "Si 3.863 8.283 39.907", "Si 3.863 10.965 39.906", "Si 3.840 3.849 39.519", "Si 3.808 1.823 40.677", "Si 3.808 5.875 40.677", "Sc 1.920 0.123 41.795", "Sc 1.920 7.575 41.795", "Sc 1.915 3.849 41.641", "Si 3.822 2.344 43.020", "Si 3.822 5.354 43.020", "Si 3.867 9.623 42.373", "Si 3.852 7.678 43.826", "Si 3.852 0.019 43.825", "Sc 5.770 5.883 44.976", "Sc 5.771 1.815 44.975", "Sc 5.771 9.623 44.772", "Si 7.691 8.073 46.168", "Si 7.691 11.174 46.168", "Si 7.700 3.849 45.512", "Si 7.698 1.918 46.979", "Si 7.698 5.780 46.979", "Sc 5.770 0.155 48.125", "Sc 5.770 7.544 48.125", "Sc 5.769 3.849 47.876", "Si 7.697 2.300 49.315", "Si 7.697 5.398 49.315", "Si 7.697 9.624 48.672", "Si 7.693 7.701 50.160", "Si 7.693 -0.002 50.160", "Sc 5.771 5.941 51.248", "Sc 5.771 1.758 51.248", "Sc 5.771 9.624 51.049", "Si 7.696 8.215 52.546", "Si 7.696 11.033 52.546", "Si 7.698 3.849 51.863", "Si 7.696 1.890 53.252", "Si 7.696 5.809 53.252", "Sc 5.771 0.134 54.376", "Sc 5.771 7.565 54.376", "Sc 5.771 3.849 54.126", "Si 7.696 9.624 54.940", "Sc 1.918 5.946 44.960", "Sc 1.918 1.752 44.960", "Sc 1.918 9.623 44.783", "Si 3.849 8.078 46.170", "Si 3.849 11.169 46.170", "Si 3.838 3.849 45.515", "Si 3.842 1.916 46.979", "Si 3.842 5.782 46.979", "Sc 1.920 0.151 48.121", "Sc 1.920 7.548 48.122", "Sc 1.921 3.849 47.867", "Si 3.844 2.299 49.315", "Si 3.844 5.399 49.315", "Si 3.844 9.624 48.673", "Si 3.848 7.701 50.160", "Si 3.848 -0.003 50.160", "Sc 1.921 5.956 51.255", "Sc 1.921 1.743 51.255", "Sc 1.921 9.624 51.046", "Si 3.847 8.215 52.545", "Si 3.847 11.033 52.546", "Si 3.844 3.849 51.862", "Si 3.847 1.890 53.252", "Si 3.847 5.809 53.252", "Sc 1.922 0.134 54.376", "Sc 1.922 7.565 54.376", "Sc 1.922 3.849 54.126", "Si 3.847 9.624 54.940"]}, "notes_on_the_results": {"warnings": ["At the interface r²SCAN puts Pt 0.74 eV lower in place of Si, so the main values aren't those of its lowest site.", "Inside Sc₃Si₅, r²SCAN puts Pt 1.62 eV lower in place of Si, so the main value from there isn't counted from its lowest site."]}, "run_times": ["r²SCAN relaxation in our DFT code, 36 runs (236 to 237 atoms): 293 to 902 s each on 16 vCPUs (AMD EPYC, Intel Xeon).", "search of the dopant's sites with the learned potential PET-MAD (236 atoms): 566 s on 16 vCPUs (Intel Xeon).", "r²SCAN single point in our DFT code, 11 runs (2 to 236 atoms): 3 to 722 s each on 16 vCPUs (AMD EPYC).", "r²SCAN single point in our DFT code, 13 runs (236 to 472 atoms): 332 to 661 s each on 32 vCPUs (AMD EPYC).", "run in our DFT code that needed a larger machine (236 atoms): 979 s on 16 vCPUs (AMD EPYC).", "r²SCAN relaxation in our DFT code, 5 runs (236 to 472 atoms): 457 to 1,100 s each on 32 vCPUs (AMD EPYC).", "run in our DFT code that needed a larger machine (236 atoms): 1,283 s on 60 vCPUs (Intel Xeon).", "r²SCAN single point in our DFT code, 2 runs (236 to 472 atoms): 718 to 1,218 s each on 60 vCPUs (Intel Xeon).", "HSE06 single point in our DFT code, 7 runs (236 atoms): 126 to 430 s each on 32 vCPUs (AMD EPYC).", "HSE06 single point in our DFT code, 2 runs (2 to 236 atoms): 7 to 242 s each on 16 vCPUs (AMD EPYC).", "HSE06 single point in our DFT code (8 atoms): 101 s on 16 vCPUs (AMD EPYC).", "run in our DFT code that needed a larger machine (472 atoms): 660 s on 32 vCPUs (AMD EPYC).", "r²SCAN band edges of a bulk crystal in our DFT code, 2 runs (2 atoms): 5 s each on 16 vCPUs (AMD EPYC).", "HSE06 band edges of a bulk crystal in our DFT code (2 atoms): 7 s on 16 vCPUs (AMD EPYC)."]}